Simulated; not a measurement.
{"material": "amorphous Co₄₁B₂₄P₂₀Fe₁₅", "nominal_atomic_percent": {"B": 24.0, "Co": 41.0, "Fe": 15.0, "P": 20.0}, "how_its_cells_were_made": "The learned potential PET-OMat-S 1.0 cooled 4 melts of about 100 atoms (starting temperature 2000 to 2500 K) at 56 to 69 K/ps, with its pressure corrected to DFT's, to 45% of their starting temperature, and then to 300 K in a few ps. VASP, in r²SCAN at one k-point, with collinear spin from a ferromagnetic start, then relaxed each glass's atoms and volume at 0 K. So fast a quench leaves more disorder than a real glass has, and the composition may really crystallise or unmix.", "cell": "Number 4 of 4. One cell's values scatter about the glass's.", "atoms_in_the_cell": {"B": 24, "Co": 42, "Fe": 15, "P": 20}, "structure": {"method": "A learned potential's quench, relaxed in r²SCAN by VASP.", "cubic_cell_side_angstrom": 10.0, "positions_angstrom": {"B": [[5.29, 2.42, 6.31], [9.51, 4.52, 5.75], [7.03, 6.29, 5.7], [2.21, 8.07, 7.79], [4.51, 7.74, 3.94], [8.91, 8.47, 8.79], [0.61, 3.26, 5.73], [0.04, 6.28, 5.84], [4.29, 6.34, 6.3], [7.79, 2.89, 7.63], [6.86, 7.06, 4.14], [0.64, 1.75, 4.67], [9.6, 4.11, 9.67], [2.58, 6.87, 9.04], [5.39, 0.23, 3.0], [8.25, 3.99, 0.94], [2.87, 8.28, 4.12], [1.85, 2.04, 3.21], [0.09, 7.4, 9.44], [8.58, 6.7, 8.59], [8.49, 5.21, 2.27], [6.86, 5.65, 3.08], [6.12, 1.64, 2.18], [9.14, 1.67, 7.88]], "Co": [[1.66, 3.17, 9.39], [5.65, 7.68, 5.7], [6.69, 7.13, 9.64], [3.45, 5.04, 8.71], [1.2, 7.72, 5.17], [0.32, 0.81, 9.52], [4.47, 9.61, 4.71], [0.7, 8.39, 3.01], [3.89, 1.68, 3.21], [6.02, 9.59, 9.0], [8.96, 6.14, 0.47], [2.31, 1.2, 1.06], [2.33, 6.22, 6.84], [9.34, 8.73, 0.78], [5.87, 3.35, 8.0], [1.42, 7.03, 0.82], [6.76, 9.09, 3.88], [9.83, 9.93, 4.91], [6.03, 3.65, 2.99], [8.47, 5.76, 6.85], [6.72, 5.25, 1.19], [4.79, 0.72, 0.99], [8.46, 5.42, 4.3], [3.55, 2.32, 7.61], [5.94, 2.98, 0.57], [6.18, 1.66, 4.54], [4.23, 4.34, 6.4], [5.94, 5.82, 7.39], [4.17, 6.52, 0.5], [0.17, 7.53, 7.43], [2.99, 8.85, 9.68], [3.16, 9.79, 7.25], [2.96, 4.03, 2.75], [6.96, 9.72, 1.5], [9.06, 9.81, 7.32], [8.81, 2.12, 5.81], [5.18, 5.68, 4.42], [1.16, 5.2, 4.64], [8.03, 2.25, 2.08], [6.78, 1.17, 7.11], [8.39, 2.42, 9.59], [5.67, 7.32, 2.39]], "Fe": [[7.31, 7.96, 7.45], [0.52, 4.59, 1.4], [8.18, 7.31, 2.54], [4.37, 7.6, 8.02], [9.68, 3.63, 7.65], [2.42, 2.86, 4.99], [8.54, 7.85, 5.29], [0.14, 3.36, 3.4], [1.05, 1.51, 7.0], [2.11, 0.19, 4.29], [6.9, 3.99, 5.93], [0.33, 0.88, 2.57], [0.81, 5.52, 8.77], [3.52, 9.07, 2.35], [7.73, 4.71, 8.88]], "P": [[3.7, 1.27, 5.73], [0.26, 6.26, 2.91], [3.83, 2.75, 1.21], [4.73, 5.35, 2.27], [2.05, 3.98, 7.23], [2.53, 5.03, 0.71], [2.47, 1.0, 8.92], [8.67, 9.51, 2.89], [5.46, 4.99, 9.42], [5.34, 9.4, 6.9], [5.27, 1.6, 8.98], [4.53, 3.47, 4.48], [8.09, 0.15, 9.55], [1.11, 9.28, 6.64], [5.07, 8.53, 0.61], [1.42, 9.23, 1.17], [0.15, 2.42, 1.06], [7.92, 3.17, 4.05], [7.73, 0.13, 5.49], [2.99, 6.39, 4.71]]}}, "density": {"method": "The volume that VASP's r²SCAN gave after the learned potential's quench.", "known_error": "Against 31 measured amorphous metals it was 3% high on average, and its root-mean-square error in a change was 9%.", "g_per_cm3": 6.96}}